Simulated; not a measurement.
{"formula": "Na4AuTl", "space_group": "Fmmm", "property": "surface energy and work function", "of": {"face": "(0 1 0)", "terminations": ["3 Na, with 2 Au at 0.83 Å beneath it as cut", "Na2Tl2, with 3 Na at 1.64 Å beneath it as cut"]}, "method": {"name": "r²SCAN on a slab", "program": "dft", "known_error": "In our r²SCAN tests, work functions were 0.2 eV too low on average and up to 0.7 (37 faces of 16 crystals), and five elements' mean surface energies within 21% of measurement; compounds' are untested."}, "notes": ["The surface stress is rough: in our test on one face of a metal, it went from 0.8 to 1.9 N/m with the mesh and the thickness.", "The cut breaks 18.8 Na–Tl (3.53 to 3.69 Å), 14.1 Na–Na (3.24 to 3.64 Å) and 6.3 Na–Au (3.01 Å) bonds per nm², for the two new faces together.", "The slab's two sides differ, so its energy and stress are their means, and any pair of numbers is in the order of the terminations.", "The slab is bare and stoichiometric. A learned potential (PET-OMat) chose its cut and starting positions, from which r²SCAN relaxed it, with its middle held. A reconstruction may have been missed, and no other thickness was tried.", "The values leave out spin–orbit coupling."], "values": {"mean_surface_energy_J_per_m2": 0.45, "work_function_eV": [2.52, 3.08], "mean_tensile_surface_stress_averaged_over_directions_N_per_m": -0.1, "outer_atoms_move_out_from_slab_middle_A": [{"Na": {"least": -0.31, "greatest": 0.51}}, {"Na": 0.03, "Tl": -0.57}]}, "structure": {"cell": {"a": 5.485, "b": 9.877, "c": 23.288}, "sites": [["Na", "8h", 0, 0.164, 0], ["Na", "8i", 0, 0, 0.2949], ["Na", "16m", 0, 0.1676, 0.138], ["Au", "8f", 0.25, 0.25, 0.25], ["Tl", "8i", 0, 0, 0.4343]], "relaxed_in": "r²SCAN", "starting_structure": "a calculated one from the Materials Project", "slab": {"atoms": 36, "thickness_A": 14.8, "surface_cell": {"a": 5.48, "b": 11.96, "gamma": 103.3}}}, "ground_state": {"method": "r²SCAN", "program": "dft", "energy_above_hull_meV_per_atom": 1, "magnetic_order": "none"}, "notes_on_the_results": {"notes": ["Another cut of this face gives 0.37 J/m², as the mean of its two sides.", "Another cut of this face gives 0.5 J/m²."]}, "run_times": {"this_property": ["The learned potential PET-OMat, first guess at the structure, which DFT may not use (12 atoms): 15 s on 4 vCPUs (AMD EPYC).", "The learned potential PET-OMat, screening and relaxations of candidate slabs, 3 runs (at most 112 atoms): from 37 s (1 face) to 7.2 min (13 faces) on 16 vCPUs, summing to 9.3 min.", "r²SCAN relaxation in a fixed cell, 7 runs (cell with vacuum): from 13 s (12 atoms, 49 k-points, 4 steps) to 10 min (72 atoms, 16 k-points, 5 steps) on 16 vCPUs, summing to 14 min.", "r²SCAN single point, 11 runs: from 13 s (12 atoms, 100 k-points, cell with vacuum) to 3.6 min (72 atoms, 25 k-points, cell with vacuum) on 16 vCPUs, summing to 12 min.", "r²SCAN single point (12 atoms, 100 k-points, cell with vacuum): 35 s on 4 vCPUs (AMD EPYC).", "Together these used 9.5 vCPU-hours.", "These runs were for 7 cuts of its faces together."]}}